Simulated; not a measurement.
{"formula": "YPTeSe3", "space_group": "P-1", "property": "Bader charges", "method": {"name": "r²SCAN+rVV10, with Bader's analysis of the density", "program": "our DFT code", "known_error": "In our tests on over 100 crystals, our DFT code's and VASP's mean charges of an element differed by 0.01 e in the median, and by about 0.3 e at most, in perchlorates, where our DFT code's match a calculation with all the electrons."}, "notes": ["Sites are numbered by element in the order of the structure's list, and are given only where an element's atoms differ by 0.05 e or more.", "A Bader charge is not an oxidation state: in a salt it's usually smaller, and in an alloy it also counts how the atoms share the space.", "Our own script averages the atoms' charges, and gives any maximum of the density on a bond between two like atoms of a non-metal or metalloid to those atoms.", "The values leave out spin–orbit coupling.", "The remaining notes are on the crystal's structure and ground state.", "Without spin–orbit coupling, a narrow gap in r²SCAN+rVV10 of a compound of Sb, Te, Hg or Tl can be too wide as well as too narrow."], "structure": {"cell": {"a": 6.779, "b": 6.881, "c": 7.113, "alpha": 88.6, "beta": 86.75, "gamma": 87.97}, "sites": [["Y", "2i", 0.1996, 0.2322, 0.068], ["P", "2i", 0.3016, 0.7512, 0.7922], ["Te", "2i", 0.3738, 0.7588, 0.1279], ["Se", "2i", 0.0984, 0.0066, 0.7401], ["Se", "2i", 0.1019, 0.5073, 0.7487], ["Se", "2i", 0.4318, 0.2539, 0.3919]], "relaxed_in": "r²SCAN+rVV10", "starting_structure": "a calculated one from the Open Quantum Materials Database"}, "values": {"mean_charges_e": {"Y": 1.93, "P": 0.31, "Te": -0.39, "Se": -0.62}, "charges_of_unlike_sites_e": {"Se1": -0.66, "Se2": -0.66, "Se3": -0.53}, "mean_basin_volumes_Å3": {"Y": 15.9, "P": 15.6, "Te": 38.3, "Se": 31.9}}, "ground_state": {"method": "r²SCAN+rVV10", "program": "our DFT code", "energy_above_hull_meV_per_atom": 74, "magnetic_order": "none"}, "run_times": {"this_property": ["Our DFT code, r²SCAN+rVV10 single point with Bader charges (12 atoms, 128 k-points): 16 s on 16 vCPUs (AMD EPYC)."]}}